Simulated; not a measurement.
{"formula": "La3CuSnSe7", "space_group": "P6_3", "property": "point defect", "of": {"defect": "Sn vacancy"}, "method": {"name": "HSE06 supercell at one k-point, with the atoms held where r²SCAN+rVV10 left them after a search in PBEsol, and corrected for its size", "program": "VASP 6.6.1, with our DFT code for the band gap and the permittivities, and pydefect 0.10.1 for the correction"}, "notes": ["Charges from +2 to −4 were calculated, in a supercell of 48 atoms whose images lie 10.7 Å apart. There, at one mean-value k-point, away from Γ, VASP relaxed 50 defect structures with PBEsol, and then, with r²SCAN+rVV10, the best at each charge that the defect held. A relaxation stops, often at its first step in the second functional, once it is predicted to gain under 4 meV more in the first or 8 meV in the second, and that gain is counted. One that runs out of steps may have up to 50 meV left. The size correction (after Kumagai and Oba) uses a static permittivity of 15.6 to 19.4 by axis.", "At a charge of −2 or above, the vacancy's holes can bond the anions around it in many ways. So further starting structures brought those anions together, or moved one towards the empty site. The most promising new structures, if any, were also relaxed in r²SCAN+rVV10, and count where it finds them clearly lower. A still lower one isn't ruled out.", "The remaining notes are on the crystal's structure and ground state.", "r²SCAN+rVV10 puts Cu's and Ag's filled d levels too high, so such a compound's gap is typically 0.6 to 1.1 eV too narrow, and can close."], "caution": "Some of these results are doubtful; see the notes after them.", "values": {"host_band_gap_eV": 2.18, "stable_charges": [2, 1, 0, -2, -4], "transition_levels": [{"charges": "+2/+1", "above_valence_band_eV": 0.67, "below_conduction_band_eV": 1.51}, {"charges": "+1/0", "above_valence_band_eV": 0.9, "below_conduction_band_eV": 1.28}, {"charges": "0/-2", "above_valence_band_eV": 1.18, "below_conduction_band_eV": 1.0}, {"charges": "-2/-4", "above_valence_band_eV": 1.51, "below_conduction_band_eV": 0.67}]}, "structure": {"cell": {"a": 10.719, "c": 6.313}, "sites": [["La", "6c", 0.1372, 0.3561, 0], ["Cu", "2a", 0, 0, 0.4624], ["Sn", "2b", "1/3", "2/3", 0.5805], ["Se", "2b", "1/3", "2/3", 0.1865], ["Se", "6c", 0.0858, 0.5702, 0.7452], ["Se", "6c", 0.099, 0.2532, 0.475]], "relaxed_in": "r²SCAN+rVV10", "starting_structure": "a calculated one from the Materials Project"}, "ground_state": {"method": "r²SCAN+rVV10", "program": "our DFT code", "energy_above_hull_meV_per_atom": 0, "magnetic_order": "none"}, "notes_on_the_results": {"notes": ["VASP then ran HSE06 on eight of the defect's structures and on the perfect cell, with the atoms held. Those are the states that were stable in r²SCAN or might become so, and the hybrid hasn't tested any other charge. The valence-band top is the perfect cell's highest level, moved by r²SCAN's step from its k-point to the true top, and the gap of 2.2 eV is HSE06's by our DFT code. These values leave out spin–orbit coupling, which narrows the ground state's gap by 0.08 eV.", "As the Fermi level rises through the gap, the defect's charge goes from +2 to +1, then 0, then −2, then −4. (+2/+1) lies 0.67 eV above the valence-band top and 1.51 eV below the conduction-band bottom. (+1/0) lies 0.90 eV above the valence-band top and 1.28 eV below the conduction-band bottom. (0/−2) lies 1.18 eV above the valence-band top and 1.00 eV below the conduction-band bottom. It takes more than one electron at once (negative U), and there the charge −1 lies 0.36 eV higher. (−2/−4) lies 1.51 eV above the valence-band top and 0.67 eV below the conduction-band bottom. It takes more than one electron at once (negative U), and there the charge −3 lies 0.18 eV higher.", "Counting from the valence-band top, the study from r²SCAN+rVV10's energies, in the same gap, has (+2/+1) at 0.52 eV; (+1/0) at 0.81 eV; (0/−2) at 1.10 eV; (−2/−4) at 1.33 eV. Not all of that study's levels are settled.", "At a charge of −4, its 4 nearest Se (at first 2.49 to 2.54 Å away) move by under 0.05 Å on average. At a charge of −2, one Se atom nearby moves 1.0 Å towards the site, and then has 1 Se at 2.40 Å, while one other Se atom moves 0.7 Å towards the site. At a charge of 0, one Se atom nearby moves 2.8 Å, into the empty site, and then has 3 Se at 2.56 Å. At a charge of +1, with one unpaired electron and 80% of the atoms' spin on four Se, one Se atom nearby moves 2.6 Å, into the empty site, and then has 3 Se at 2.46 to 2.51 Å. At a charge of +2, one Se atom nearby moves 2.4 Å, into the empty site, and then has 3 Se at 2.37 to 2.41 Å.", "At a charge of 0, +1 and +2 it has in effect become Se on Sn's site beside a vacancy of Se. No barrier to that change was calculated, so a plain vacancy may persist, with other levels. Only the nearest neighbours are listed, so longer bonds may be left out.", "The charge +1 is stable by only 0.11 eV, which is within this method's error, so it may not be stable at all."], "on_the_method": {"known_error": "This sort of defect wasn't checked systematically, but donors' levels deeper than 0.1 eV were 0.3 eV from measured ones on average, and anion vacancies' 0.5 eV."}}, "run_times": {"this_property": ["Our DFT code, r²SCAN single point, 2 runs (24 atoms): 25 s (36 k-points) and 38 s (96 k-points) on 4 vCPUs (Intel Xeon 6975P-C).", "Our DFT code, r²SCAN single point with band energies, 3 runs (24 atoms): from 46 s (45 k-points, bands at 4 k-points) to 82 s (36 k-points, bands at 38 k-points) on 4 vCPUs (AMD EPYC), summing to 3.1 min.", "Our DFT code, HSE06 single point with band energies (24 atoms, 36 k-points, bands at 3 k-points): 8.8 min on 32 vCPUs (AMD EPYC).", "Our DFT code, r²SCAN DFPT Γ-point phonons, permittivity and Born charges with their ground state (24 atoms, 45 k-points, further k-points of its own for the field's response): 54 min on 4 vCPUs (AMD EPYC 7R43).", "pydefect, finite-size charge corrections, 55 runs: 2 to 4 s each on 4 vCPUs, summing to 2.6 min.", "Its runs, timed or not, include those on the perfect crystal, and the semilocal search for the defect's structures."]}}